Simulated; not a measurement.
{"formula": "Mg8Sn2Si", "space_group": "C2/m", "property": "Bader charges", "method": {"name": "r²SCAN, with Bader's analysis of the density", "program": "our DFT code", "known_error": "In our tests on over 100 crystals, our DFT code's and VASP's mean charges of an element differed by 0.01 e in the median, and by about 0.3 e at most, in perchlorates, where our DFT code's match a calculation with all the electrons."}, "notes": ["Sites are numbered by element in the order of the structure's list, and are given only where an element's atoms differ by 0.05 e or more.", "A Bader charge is not an oxidation state: in a salt it's usually smaller, and in an alloy it also counts how the atoms share the space.", "Our own script averages the atoms' charges, and gives any maximum of the density on a bond between two like atoms of a non-metal or metalloid to those atoms.", "Electrons between the atoms, as in an electride, count as an atom's unless the density has a maximum there.", "The values leave out spin–orbit coupling."], "values": {"mean_charges_e": {"Mg": 1.2, "Sn": -2.99, "Si": -3.34}, "charges_of_unlike_sites_e": {"Mg1": 1.22, "Mg2": 1.17, "Mg3": 1.25, "Mg4": 1.16}, "mean_basin_volumes_Å3": {"Mg": 11.3, "Sn": 53.9, "Si": 51.2}, "electrons_outside_the_atoms_per_formula_unit": 0.28}, "structure": {"cell": {"a": 18.618, "b": 4.502, "c": 6.133, "beta": 100.45}, "sites": [["Mg", "4i", 0.0893, 0, 0.4463], ["Mg", "4i", 0.1439, 0, 0.9883], ["Mg", "4i", 0.2795, 0, 0.7089], ["Mg", "4i", 0.4786, 0, 0.2402], ["Sn", "4i", 0.3226, 0, 0.279], ["Si", "2a", 0, 0, 0]], "relaxed_in": "r²SCAN", "starting_structure": "a calculated one from the Alexandria database"}, "ground_state": {"method": "r²SCAN", "program": "our DFT code", "energy_above_hull_meV_per_atom": 146, "magnetic_order": "none"}, "notes_on_the_results": {"notes": ["The density has maxima away from the nuclei, whose 0.28 electrons per formula unit belong to no atom."]}, "run_times": {"this_property": ["Our DFT code, r²SCAN single point with Bader charges (11 atoms, 384 k-points): 11 s on 16 vCPUs (AMD EPYC)."]}}